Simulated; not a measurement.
{"formula": "MnCoGe4", "space_group": "I4/m", "property": "Bader charges", "method": {"name": "r²SCAN, with Bader's analysis of the density", "program": "our DFT code", "known_error": "In our tests on over 100 crystals, our DFT code's and VASP's mean charges of an element differed by 0.01 e in the median, and by about 0.3 e at most, in perchlorates, where our DFT code's match a calculation with all the electrons."}, "notes": ["Sites are numbered by element in the order of the structure's list, and are given only where an element's atoms differ by 0.05 e or more.", "A Bader charge is not an oxidation state: in a salt it's usually smaller, and in an alloy it also counts how the atoms share the space.", "Our own script averages the atoms' charges, and gives any maximum of the density on a bond between two like atoms of a non-metal or metalloid to those atoms.", "Electrons between the atoms, as in an electride, count as an atom's unless the density has a maximum there.", "The remaining notes are on the crystal's structure and ground state.", "r²SCAN puts the magnetic metals Cr, Fe and Co too low in energy beside many of their compounds, so one that has been made can seem unstable, most of all where that element is among its competing phases.", "r²SCAN can give a metal moments that are too large, or that the real one lacks, and can choose the wrong order."], "caution": "The crystal's structure or ground state is in some doubt; see the notes after the results.", "structure": {"cell": {"a": 5.869, "c": 10.531}, "sites": [["Mn", "2a", 0, 0, 0], ["Mn", "2b", 0, 0, 0.5], ["Co", "4e", 0, 0, 0.2389], ["Ge", "16i", 0.1496, 0.3409, 0.3634]], "relaxed_in": "r²SCAN", "starting_structure": "a calculated one from the Alexandria database"}, "values": {"mean_charges_e": {"Mn": 0.61, "Co": -0.25, "Ge": -0.09}, "charges_of_unlike_sites_e": {"Mn1": 0.64, "Mn2": 0.58}, "mean_basin_volumes_Å3": {"Mn": 11.7, "Co": 11.9, "Ge": 16.8}}, "ground_state": {"method": "r²SCAN", "program": "our DFT code", "energy_above_hull_meV_per_atom": 163, "magnetic_order": "ferrimagnetic"}, "notes_on_the_results": {"notes": ["The remaining notes are on the crystal's structure and ground state.", "The crystal's relaxation began in space group I4/mcm with 12 atoms in the primitive cell, and didn't keep that symmetry.", "Against the structure on which the magnetic orders were first compared, the lowest one's relaxation strains the crystal by up to 2.2% and shifts atoms by up to 0.11 Å."]}, "run_times": {"this_property": ["Our DFT code, r²SCAN single point with Bader charges (12 atoms, 576 k-points, spin-polarised): 54 s on 16 vCPUs (AMD EPYC)."]}}